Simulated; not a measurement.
{"formula": "NiAl2Se4", "space_group": "R-3m", "property": "effective masses", "method": {"name": "r²SCAN+rVV10 without spin–orbit coupling or phonons, as the bare bands' conductivity masses, averaged over each edge's carriers at 300 K", "program": "The DFT code and BoltzTraP2 26.3.1", "known_error": "We have no test on magnets or on bands as narrow as its holes', whose masses depend strongly on the functional, and whose real carriers often hop as small polarons."}, "notes": ["A carrier's mass is the harmonic mean over directions.", "The distance to the next band is the least at one k-point, among the states within 0.1 eV of the edge.", "The masses are averaged over magnetic domains.", "The moments are held in their order, which a real crystal may have lost at 300 K. Another order, even of nearly the same energy, can halve or double a heavy mass.", "Values are capped at 50 mₑ. A heavier mass is only rough, and the interpolation's noise can make it far too light.", "The magnetic cell is 4 times as large as the crystal's primitive cell. That folds the bands, so the next band can be the same one, brought from another wavevector.", "The remaining notes are on the crystal's structure and ground state.", "Without a U, the gap in r²SCAN+rVV10 of a compound with moments on an open d shell can be several times too narrow.", "r²SCAN+rVV10 can choose the wrong magnetic order, or give one to a crystal that really has none."], "caution": "Some of these results are doubtful; see the notes after them.", "structure": {"cell": {"a": 3.778, "c": 38.196}, "sites": [["Ni", "3a", 0, 0, 0], ["Al", "6c", 0, 0, 0.2395], ["Se", "6c", 0, 0, 0.1226], ["Se", "6c", 0, 0, 0.3001]], "relaxed_in": "r²SCAN+rVV10", "starting_structure": "a calculated one from the Alexandria database"}, "values": {"electron_mass_mₑ": 2.1, "electron_masses_by_direction_mₑ": {"in the ab plane": 1.4, "along c": "over 50"}, "electron_density_of_states_mass_mₑ": 5.1, "effective_density_of_conduction_states_at_300_K_per_cm3": 2.9e+20, "distance_to_the_next_conduction_band_of_its_spin_eV": 0.0, "hole_mass_mₑ": 3.2, "hole_masses_by_direction_mₑ": {"in the ab plane": 2.3, "along c": 12}, "hole_density_of_states_mass_mₑ": 6.7, "effective_density_of_valence_states_at_300_K_per_cm3": 4.3e+20, "distance_to_the_next_valence_band_of_its_spin_eV": 0.0}, "ground_state": {"method": "r²SCAN+rVV10", "program": "dft", "energy_above_hull_meV_per_atom": 9, "magnetic_order": "antiferromagnetic"}, "notes_on_the_results": {"notes": ["Electrons: 1.43 mₑ in the ab plane and 50 along c, with a harmonic mean of 2.12. Their density-of-states mass, with all bands and valleys, is 5.13 mₑ. At the edge's own wavevector, the next band of its spin lies 0.19 eV higher. Among the states within 0.1 eV of the edge, that vertical distance falls to zero.", "The gap of these bands, 1.22 eV, is well under HSE06's, 2.09, but HSE06 can overstate the gaps of such compounds, so either may be the nearer.", "The remaining notes are on the crystal's structure and ground state.", "A non-collinear magnetic order, of which none was calculated, is likely to be lower.", "In its magnetic order, a distortion strains the crystal by up to 0.3% and shifts atoms by up to 0.03 Å, which is averaged out in the structure that is given."]}, "run_times": {"this_property": ["r²SCAN+rVV10 single point with band energies, 7 runs (28 atoms, 75 k-points, spin-polarised): from 51 s (bands at 2 k-points) to 5.1 min (bands at 320 k-points) on 16 vCPUs (AMD EPYC), summing to 22 min.", "BoltzTraP2, band interpolation and Boltzmann transport (28 atoms, 18 bands, 619 irreducible k-points): 22 s on 4 vCPUs (Intel Xeon).", "Together these used 5.8 vCPU-hours."]}}